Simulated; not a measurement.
{"formula": "Ce2NiSiI2", "space_group": "P3m1", "property": "band gap", "method": {"name": "HSE06, without phonons or spin–orbit coupling", "program": "dft", "known_error": "We have no test on such magnets, and in our tests on 44 magnetic insulators of 3d metals HSE06 missed the measured gap by 0.7 eV on average."}, "notes": ["The least direct gap is taken within one spin.", "Spin–orbit coupling, which is left out, may narrow or close this gap.", "In our tests on 207 iodides, it took 0.2 eV off the gap in the median, and up to 0.5.", "HSE06 with spin–orbit coupling isn't set up here for magnets.", "The remaining notes are on the crystal's structure and ground state.", "r²SCAN leaves the 4f electron of trivalent Ce at the Fermi level, which can make an insulator a metal. A partly filled 4f shell has several states in r²SCAN, and a calculation can end in one that is up to 0.1 eV per atom above the lowest.", "The ground state's two gaps alone don't show whether spin–orbit coupling has inverted the bands.", "r²SCAN+rVV10 can choose the wrong magnetic order, or give one to a crystal that really has none."], "caution": "The crystal's structure or ground state is in some doubt; see the notes after the results.", "structure": {"cell": {"a": 4.187, "c": 11.501}, "sites": [["Ce", "1a", 0, 0, 0], ["Ce", "1a", 0, 0, 0.3232], ["Ni", "1b", "1/3", "2/3", 0.1574], ["Si", "1c", "2/3", "1/3", 0.1656], ["I", "1b", "1/3", "2/3", 0.5116], ["I", "1c", "2/3", "1/3", 0.8083]], "relaxed_in": "r²SCAN+rVV10", "starting_structure": "a calculated one from the Open Quantum Materials Database"}, "values": {"band_gap_eV": 0.4, "gap_type": "between opposite spins", "valence_top_at": "A", "conduction_bottom_at": "M", "least_direct_gap_eV": 0.86, "least_direct_gap_at": "Γ", "band_gap_with_spin_orbit_eV": null}, "ground_state": {"method": "r²SCAN+rVV10", "program": "dft", "energy_above_hull_meV_per_atom": 0, "band_gap_eV": 0.14, "band_gap_with_spin_orbit_eV": 0.09, "magnetic_order": "ferromagnetic", "kind_of_order_is_decided_in_this_method": false}, "notes_on_the_results": {"notes": ["The valence top is in the minority spin, and the conduction bottom in the other.", "The remaining notes are on the crystal's structure and ground state.", "The magnetic order is undecided, since the lowest states are too close to rank with confidence."]}, "run_times": {"this_property": ["HSE06 single point with band energies, 3 runs (6 atoms, 50 k-points, spin-polarised): from 97 s to 3.7 min (both of those: bands at 6 k-points) on 16 vCPUs (AMD EPYC), summing to 8.9 min.", "PBEsol+U single point, 4 runs (6 atoms, 36 k-points, spin-polarised): 20 s to 2.3 min each on 4 vCPUs (AMD EPYC), summing to 5.2 min.", "PBEsol+U search for the lowest filling of the orbitals (6 atoms, 36 k-points, spin-polarised, light settings): 25 s on 4 vCPUs (AMD EPYC).", "Together these used 2.7 vCPU-hours."]}}